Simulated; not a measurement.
{"step": "Mo(NH2)I2* → Mo(NH2)I* + I*", "face": "β-Mo₂N(001)", "about": "Part of a network of reactions for the thermal atomic layer deposition of Mo2N on itself. The slab was cut from the crystal at rev-vdW-DF2's lattice (a = 4.244, c = 7.987 Å), and is 10.3 Å thick, with its lowest 67% of atoms held and Mo and N outermost. In rev-vdW-DF2 it had the lowest surface energy of 12 endings with the film's own formula, of 8 low-index faces that aren't polar, each in its smallest cell. In rev-vdW-DF2's tests of this slab with Cl, CO and an adatom, a finer k-mesh than the energies' moved an energy of adsorption by up to 0.03 eV (1.3%), a wider cell (where the site was the same) by 0.01 eV (0.4%), and more held layers by 0.01 eV (0.6%), where the percentages are of those energies' mean size. In rev-vdW-DF2 3.5% of the bulk crystal's phonon modes are imaginary, down to 125i cm⁻¹, so it may distort, though this slab didn't. By that functional's static energies this ending would take up more N wherever the film is stable, so a lone fragment here binds to a face that would probably be partly covered. Vibrations are taken on a rigid slab, so by the reduced mass the stretch of a bond to one of its N, other than H's, can be a quarter or more too low. The film is taken to be this form of the crystal, though it may grow in another, or be amorphous.", "method": "Plane-wave PAW DFT in our DFT code. rev-vdW-DF2 made the structures and vibrations, from starts that learned potentials proposed, and r²SCAN+rVV10, optB88-vdW and RPBE are single points on those structures. optB88-vdW is close kin to rev-vdW-DF2, so their agreement shows little, and RPBE has no dispersion, so it binds large fragments too weakly. A star marks what is adsorbed. Each fragment is alone in its cell on a clean face, where a film that grows is crowded and rough. Energies are electronic, with no zero-point energy unless they say so. The slab is Mo72N36, with its lowest 72 atoms held, in a cell of 1.08 nm² by 25 Å, with a dipole correction. Its k-mesh is 2×2 shifted for structures and 3×3 shifted for energies, which are extrapolated from a Gaussian smearing of 0.2 eV. Each energy had a search for lower electronic states. rev-vdW-DF2's also tested for a magnet, and the other methods have spin only where it found one. Wavenumbers are with the slab held still, so by the reduced mass the stretch of a bond to one of its atoms is too low, by up to about half where that atom is much the lighter. Reactants and products are each at their lowest found, and apart, from runs that aren't among those timed here. Atoms count as bonded within 1.22 times the sum of their covalent radii plus 0.1 Å, and hollows of different stacking aren't told apart.", "search": "The learned potential PET-MAD began 18 scans and 40 guesses with the bonds half made, and refined the lowest, which it also tried at 24 other places. Another learned potential climbed from 32 copies of the lowest tops. DFT tried 4 of the lowest paths, and a lower one may exist. Moves between sites and conformers are taken to be faster than the step. One calculator jumped between all these structures, which is the likely cause of any warning on its trajectory's energy.", "known_errors": ["Against 15 barriers of small molecules on Ru, Rh, Ir and NiAl, derived from measurements (three are those of functionals that match molecular beams, one of them RPBE), the mean absolute error was 0.41 eV (46% of the mean size) in rev-vdW-DF2, 0.50 (55%) in r²SCAN+rVV10, 0.35 (39%) in optB88-vdW and 0.16 (18%) in RPBE. On average rev-vdW-DF2 put the 7 from the gas 0.56 eV (77%) too low, the 5 splittings on the surface 0.29 eV (31%) too low and the 3 recombinations 0.28 eV (22%) too high. In rev-vdW-DF2, 29 differences between them of over 0.2 eV (0.87 on average) were 58% off, and 86% had the right sign. So rev-vdW-DF2 missed our pass mark (0.2 eV and 25%, with differences under 50% off and 85% right in sign). RPBE met it. Trends between faces are barely tested. No measured case had a halogen, a precursor or a large ligand, or was on Mo or a silicide.", "In all 26 whole reactions that were checked against tabulated enthalpies (of metal halides, carbonyls and RuO₄), all four methods put the way from the gaseous precursor to the film too far uphill, by a mean 1.6 to 1.9 eV a molecule (47% to 57% of the mean size). Their spread doesn't show this error, and how it's shared among the steps is unknown.", "A random 162 steps were searched again on PET-MAD alone, about three times as hard and from another seed. In rev-vdW-DF2 its top was over 0.1 eV lower (about 14% of a typical barrier) in 24, and that much higher in 11. Only 10 of the lower ones were converged saddles that lead to the products, and those were at most 0.5 eV lower.", "As a test of the program alone, VASP made r²SCAN+rVV10 single points on the same structures for 1099 steps of smaller fragments without spin. Its barriers differed from our DFT code's by a mean 0.004 eV (0.6% of their mean size), and by at most 0.03."], "outcome": "The top is a saddle that was converged on DFT's forces, with a negative curvature along its mode. DFT relaxations from its two sides gave the structures before and after it. Those could stop at 0.05 eV/Å, so either may be a shelf and no true minimum.", "top_above_the_reactants_eV": {"rev-vdW-DF2": 0.23, "r²SCAN+rVV10": 0.2, "optB88-vdW": 0.19, "RPBE": 0.12, "range": "0.11 eV, 59% of their mean size (0.04 eV without RPBE)"}, "reaction_energy_eV": {"rev-vdW-DF2": -0.47, "r²SCAN+rVV10": -0.4, "optB88-vdW": -0.47, "RPBE": -0.55, "range": "0.15 eV, 32% of their mean size (0.07 eV without RPBE)", "signs": "agree"}, "rates": {"about": "By transition-state theory, at kT/h over the highest in free energy of the top and the two sides, with no tunnelling, diffusion or count of equivalent paths. Where two fragments meet, a constant is per site, and is to be multiplied by both coverages. The adsorbate's atoms vibrate harmonically on a rigid slab, with imaginary modes and those under 50 cm⁻¹ raised to that, which understates the entropy of what is loosely bound.", "°C": [200, 300, 400], "forward": {"rev-vdW-DF2_zero_point_change_to_the_top_eV": -0.01, "rev-vdW-DF2_prefactor_over_the_top_at_300_°C_per_s": "2.7e+12", "log10_rate_constant_per_s": {"rev-vdW-DF2": [10.1, 10.5, 10.8], "r²SCAN+rVV10": [10.4, 10.8, 11.0], "optB88-vdW": [10.5, 10.9, 11.1], "RPBE": [11.3, 11.5, 11.6], "range": [1.2, 1.0, 0.8], "range_without_RPBE": [0.4, 0.4, 0.3]}}, "backward": {"rev-vdW-DF2_zero_point_change_to_the_top_eV": 0.0, "rev-vdW-DF2_prefactor_over_the_top_at_300_°C_per_s": "1.2e+12", "log10_rate_constant_per_s": {"rev-vdW-DF2": [4.6, 5.9, 6.8], "r²SCAN+rVV10": [5.7, 6.8, 7.6], "optB88-vdW": [5.0, 6.3, 7.1], "RPBE": [4.9, 6.1, 7.0], "range": [1.1, 0.9, 0.8], "range_without_RPBE": [1.1, 0.9, 0.8]}}}, "in_rev-vdW-DF2": {"apart": {"Mo(NH2)I2*": "Mo to 3 Mo and 1 N; I to 2 Mo; I to 1 Mo; N to 1 Mo", "Mo(NH2)I*": "Mo to 4 Mo; I to 1 Mo; N to 1 Mo", "I*": "I to 4 Mo"}, "along_the_path": {"before": {"eV_against_the_top_on_the_structures_mesh": -0.23, "parting_Mo1–I3_Å": 3.0, "bonded": "Mo to 3 Mo and 1 N; I to 2 Mo; I to 1 Mo; N to 1 Mo"}, "top": {"eV_against_the_top_on_the_structures_mesh": 0.0, "parting_Mo1–I3_Å": 4.16, "bonded": "Mo to 3 Mo and 1 N; I to 2 Mo; I to 1 Mo; N to 1 Mo"}, "after": {"eV_against_the_top_on_the_structures_mesh": -0.38, "parting_Mo1–I3_Å": 3.86, "bonded": "Mo to 3 Mo and 1 N; I to 2 Mo; I to 4 Mo; N to 1 Mo"}}, "at_the_top": {"bonds_to_the_slab_Å": {"Mo1–N(s)": [2.08], "Mo1–Mo(s)": [2.24, 2.81, 3.1], "I2–Mo(s)": [2.95, 3.01], "I3–Mo(s)": [2.78], "N4–Mo(s)": [2.18]}, "own_bonds_Å": {"Mo1–I2": 2.83, "Mo1–N4": 2.15, "N4–H5": 1.02, "N4–H6": 1.03}, "bader_charge_e": -0.69, "bader_charges_e": {"Mo1": 0.72, "I2": -0.42, "I3": -0.51, "N4": -1.19, "H5": 0.35, "H6": 0.36}, "work_function_eV": {"clean": 4.15, "with_it": 4.18}, "d_band_centre_of_the_bonded_atoms_when_clean_eV": -0.32, "largest_move_of_a_slab_atom_Å": 0.29, "wavenumbers_cm-1": "32i 37 51 73 87 116 128 151 194 252 378 470 580 719 755 1487 3334 3414", "structure_Å": "Mo1 0.00 0.00 1.51; I2 2.69 0.57 2.19; I3 1.00 -3.91 2.52; N4 -1.95 -0.81 1.95; H5 -2.56 -0.18 2.48; H6 -1.92 -1.71 2.44; Mo(s) 0.66 -0.99 -0.39; N(s) -1.11 0.82 -0.04; Mo(s) -2.42 -0.94 -0.18; Mo(s) 0.59 2.13 -0.23; Mo(s) 3.52 2.07 -0.29; Mo(s) 3.62 -0.80 -0.25; Mo(s) 0.54 -3.94 -0.23"}}, "doubts": ["Some of these results are doubtful; see the notes after them."], "notes_on_the_results": {"doubts": ["Mo(NH2)I2* had the program's warning on its electronic state: density in vacuum.", "Mo(NH2)I* had the program's warning on its electronic state: density in vacuum.", "The top had the program's warning on its electronic state: density in vacuum."]}, "run_times": ["a search for a fragment's poses with the learned potential PET-MAD (114 atoms): 541 s on 16 vCPUs (Intel Xeon).", "a search for a step's saddles with the learned potential PET-MAD (114 atoms): 1,018 s on 16 vCPUs (Intel Xeon).", "rev-vdW-DF2 search for a saddle and its ends in our DFT code, with the learned potential PET-MAD choosing the steps, 2 runs (114 atoms): 714 to 5,376 s each on 16 vCPUs (AMD EPYC, Intel Xeon).", "rev-vdW-DF2 relaxation of a slab in our DFT code (108 atoms): 56 s on 16 vCPUs (AMD EPYC).", "rev-vdW-DF2 single point on a slab in our DFT code, with a search for lower electronic states, 3 runs (108 to 114 atoms): 35 to 677 s each on 16 vCPUs (AMD EPYC, Intel Xeon).", "r²SCAN+rVV10 single point on a slab in our DFT code, with a search for lower electronic states, 2 runs (108 to 114 atoms): 332 to 426 s each on 16 vCPUs (Intel Xeon).", "optB88-vdW single point on a slab in our DFT code, with a search for lower electronic states, 2 runs (108 to 114 atoms): 101 to 247 s each on 16 vCPUs (AMD EPYC, Intel Xeon).", "RPBE single point on a slab in our DFT code, with a search for lower electronic states, 2 runs (108 to 114 atoms): 180 to 309 s each on 16 vCPUs (Intel Xeon).", "searches for saddles and their ends with a learned potential, and not DFT (114 atoms): 17 s on one shared H100.", "rev-vdW-DF2 force constants of an adsorbate by finite differences in our DFT code (114 atoms): 892 s on 16 vCPUs (AMD EPYC)."]}